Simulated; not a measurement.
{"molecule": "IrCl2(OH)", "what": "The cross section and rate for the ionisation of dichloro(hydroxo)iridium by electrons, with its polarisability, in the gas", "formula": "HCl2IrO", "ligands": {"OH": "hydroxo"}, "about": "Each species is calculated as one molecule in vacuum, in its lowest form found. Molecules are chosen to fill series, and some have never been made.", "series": ["The ions of MCl2(OH), in the gas", "The ions of IrCl2X, in the gas", "The ions of IrClₙ(OH), in the gas", "The ions of IrCl₃₋ₙ(OH)ₙ, in the gas"], "method": {"structure": "The lowest form found of the neutral, a singlet, from starts that the learned potential OrbMol-v2 proposed. It was relaxed in ωB97X-D3(BJ), in PySCF.", "cross_section": "The binary-encounter-Bethe (BEB) model of Kim and Rudd (Phys. Rev. A 50, 3954), a formula with no fitted constant, on the binding and kinetic energies of Hartree–Fock orbitals from PySCF 2.15.1. Those are in def2-TZVP. The level with the largest share (64%) of the orbital that ωB97X-D3(BJ)'s ion lacks is moved to ωB97M-V's vertical ionisation energy, as is any that lies above that, and the others keep Hartree–Fock's energies, which are often too deep. The rates depend strongly on those levels, so they're rougher than the peak. It's the total over all the ions that a collision gives, but leaves out excitation followed by autoionisation. Orbitals of like energies are listed together. Atoms beyond Ne have that basis uncontracted, and SBKJC core potentials, after Huo and Kim (Chem. Phys. Lett. 319, 576). Ionisation from those cores is left out.", "on_G₀W₀'s_levels": "The same sum, on ωB97X-D3(BJ)'s orbitals in that basis, with their binding energies from PySCF's G₀W₀ (density-fitted, by analytic continuation), and with no level moved. Each estimates a band of the photoelectron spectrum, without spin–orbit coupling, though beyond about 20 eV a real band often breaks up into satellites. Levels that DFT puts deeper than 40 eV only keep DFT's energies, and are marked so. A level's make-up is Löwdin's, in the free atoms' orbitals.", "dipole_and_polarisability": "ωB97M-V without its VV10 term, in PySCF, with all electrons in x2c-TZVPPall and diffuse functions. The polarisability is the electronic part alone, from the dipole in small static fields."}, "checks_against_measurements": ["On 1 measured peak cross section of a transition metal's compound, BEB on Hartree–Fock's levels is off by 0.30 Å² (2.0%), but that is too few to judge. BEB on G₀W₀'s levels is off by 9.7%.", "The rates, and the cross sections away from the peak, aren't checked.", "On 23 measured first photoelectron bands of transition metals' compounds (mostly closed shells), G₀W₀ is off by a mean of 0.25 eV (2.6%) and at most 0.7 eV, which passes the limit of 5% that was set beforehand. Their deeper levels aren't checked.", "On 16 measured polarisabilities (of hydrides, halides, three metallocenes and OsO4), ωB97M-V is off by a mean of 0.31 Å³ (3.6%), which passes the limit of 6% that was set beforehand, as do its trends. It had no case like this one, so this counts as unchecked."], "doubts": ["Some of these results are doubtful; see the notes after them."], "vertical_ionisation_energy_eV": {"ωB97M-V": 9.33, "PBE0-D3(BJ)": 9.12, "r²SCAN-D4": 8.84, "B2GP-PLYP-D3(BJ)": 9.24, "CCSD(T)": 9.24}, "Hartree–Fock_orbitals_[binding_eV,kinetic_eV,electrons]": [[11.0, 46.2, 2, "moved to the ionisation energy"], [11.2, 46.6, 2], [11.8, 51.8, 2], [12.8, 25.4, 2], [13.5, 24.4, 2], [14.4, 42.5, 2], [14.8, 36.3, 4], [16.0, 35.6, 2], [16.7, 58.1, 2], [16.9, 47.9, 2], [20.6, 52.8, 2], [29.8, 16.0, 4], [37.3, 74.8, 2], [69.2, 60.3, 6], [116.8, 45.8, 2], [561.3, 794.5, 2]], "BEB_cross_section_Å²": {"10 eV": 0.0813, "12 eV": 0.413, "15 eV": 1.54, "20 eV": 4.35, "30 eV": 8.38, "50 eV": 11.8, "70 eV": 12.7, "100 eV": 12.5, "200 eV": 10.2, "500 eV": 6.09, "1000 eV": 3.72}, "its_peak": {"eV": 78, "Å²": 12.7}, "BEB_rate_coefficient_for_Maxwellian_electrons_m³_per_s": {"kT = 2 eV": {"value": 2.7e-16, "with_the_methods'_highest_and_lowest_ionisation_energies": [2.7e-16, 3.2e-16]}, "kT = 3 eV": {"value": 2.3e-15, "with_the_methods'_highest_and_lowest_ionisation_energies": [2.3e-15, 2.5e-15]}, "kT = 5 eV": {"value": 1.5e-14, "with_the_methods'_highest_and_lowest_ionisation_energies": [1.5e-14, 1.6e-14]}, "kT = 10 eV": {"value": 8.4e-14, "with_the_methods'_highest_and_lowest_ionisation_energies": [8.4e-14, 8.6e-14]}}, "on_G₀W₀'s_levels": {"G₀W₀_levels_[binding_eV,kinetic_eV,electrons,make-up]": [[9.3, 50.8, 4, "59% Ir 5d, 34% Cl 3p"], [9.6, 54.0, 2, "74% Ir 5d"], [12.0, 27.2, 2, "92% Cl 3p"], [12.5, 26.3, 2, "87% Cl 3p"], [12.9, 39.4, 2, "54% Cl 3p, 32% O 2p"], [13.1, 30.4, 2, "72% Cl 3p, 22% Ir 5d"], [13.3, 37.5, 2, "54% Cl 3p, 29% Ir 5d"], [14.5, 31.5, 2, "63% Cl 3p, 22% Ir 5d"], [14.9, 58.8, 2, "66% O 2p, 23% Ir 5d"], [15.1, 45.0, 2, "37% Ir 5d, 33% O 2p"], [18.6, 54.7, 2, "66% O 2p"], [25.3, 16.2, 4, "91% Cl 3s"], [32.0, 75.7, 2, "75% O 2s"], [60.2, 60.8, 2, "100% Ir 5p", "DFT's"], [62.1, 60.5, 4, "98% Ir 5p", "DFT's"], [104.7, 46.8, 2, "99% Ir 5s", "DFT's"], [525.2, 793.9, 2, "100% O 1s", "DFT's"]], "BEB_cross_section_Å²": {"10 eV": 0.203, "12 eV": 0.901, "15 eV": 2.74, "20 eV": 6.28, "30 eV": 10.9, "50 eV": 14.6, "70 eV": 15.3, "100 eV": 14.9, "200 eV": 11.9, "500 eV": 7.02, "1000 eV": 4.26}, "its_peak": {"eV": 74, "Å²": 15.3}, "BEB_rate_coefficient_for_Maxwellian_electrons_m³_per_s": {"kT = 2 eV": 5e-16, "kT = 3 eV": 3.8e-15, "kT = 5 eV": 2.3e-14, "kT = 10 eV": 1.1e-13}, "agreement": "Its first level, at 9.24 eV, is 2% below ωB97M-V's vertical ionisation energy without its spin–orbit shift. Its peak is 20% above that on Hartree–Fock's levels, and its rate at kT = 3 eV is 66% above theirs."}, "in_ωB97M-V": {"dipole_moment_D": 2.0, "mean_polarisability_Å³": 11.0}, "atoms_in_ωB97X-D3(BJ)_Å": "Ir 0.000 0.000 0.000; Cl -1.528 1.393 -0.671; Cl 0.778 0.529 1.959; O 0.998 -0.950 -1.183; H 1.691 -0.431 -1.619", "notes_on_the_results": {"doubts": ["The triplet of IrCl2(OH) lies too close to its singlet to be sure of its spin.", "In B2GP-PLYP-D3(BJ), IrCl2(OH)⁺ at the neutral's structure slid away from the electronic state that it started in."]}, "run_times": ["ωB97X-D3(BJ) relaxations of a neutral species, with its vibrations, and its single points in four functionals and with spin–orbit coupling, and its ions at that structure, its Hartree–Fock orbitals and its dipole in small fields, in PySCF (5 atoms): 1,230 s on 4 vCPUs (Intel Xeon).", "a repeat of a neutral's Hartree–Fock orbitals, in PySCF (5 atoms): 13 s on 16 vCPUs (AMD EPYC).", "ωB97X-D3(BJ) single points of a neutral and its cation, with the neutral's Hartree–Fock orbitals and G0W0 levels, in PySCF (5 atoms): 63 s on 4 vCPUs (AMD EPYC)."]}